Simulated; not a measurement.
{"title": "First ligand exchange, on α-cristobalite SiO₂(101) with 4.9 single silanols per nm²: P(NMe₂)₃ binds at O–H and loses NMe₂ as HNMe₂", "sort": "first ligand exchange", "process": "Steps of this sort occur in a precursor's half-cycle of atomic layer deposition. These molecules and this surface are one of many combinations that were calculated for comparison, and need not be a working process.", "equation": "O–H* + P(NMe₂)₃ → O–P(NMe₂)₂* + HNMe₂", "notation": "A star marks what is bound to the surface. NMe₂ is dimethylamido.", "surface": "α-cristobalite SiO₂(101) with 4.9 single silanols per nm²", "molecules": ["P(NMe₂)₃, tris(dimethylamino)phosphine", "HNMe₂, dimethylamine"], "series": [{"series": "on several surfaces: P(NMe₂)₃ binds at X–H and loses NMe₂ as HNMe₂", "what_changes": "the surface", "here": "α-cristobalite SiO₂(101) with 4.9 single silanols per nm²"}, {"series": "on α-cristobalite SiO₂(101) with 4.9 single silanols per nm²: M(NMe₂)₃ binds at O–H and loses NMe₂ as HNMe₂", "what_changes": "the central atom M", "here": "P"}, {"series": "on α-cristobalite SiO₂(101) with 4.9 single silanols per nm²: PL₃ binds at O–H and loses L as HL", "what_changes": "the ligand L", "here": "NMe₂"}], "method": {"slab": "The slab was cut from the bulk crystal, with two sheets of tetrahedra. Its lowest layers are held at the bulk's places, and their cut bonds are capped with H. Its top was annealed with the learned potential PET-MAD-S 1.6, and r²SCAN+rVV10 then chose among several forms. The cell has r²SCAN+rVV10's own lattice constants. For this record DFT relaxed all but the 40 held atoms of the slab's 112 (Si₃₂H₁₆O₆₄), in a periodic cell of 12.86 by 12.86 Å at 99° (1.63 nm²) that is 27.5 Å high.", "dft": "Plane-wave PAW DFT in our DFT code, with a cutoff of 540 eV (around which the plane waves fade out), the Γ point alone, Gaussian smearing of 0.01 eV and a dipole correction. Each gas is one molecule in a box, at the same cutoff. Structures were converged on r²SCAN+rVV10's own forces, to 0.03 eV/Å unless a doubt says otherwise, by our optimiser, in which a learned potential only chooses the next point. Each energy is then a single point with a search for lower electronic states, magnetic ones included. The values in HSE06-D3(BJ), rev-vdW-DF2, RPBE and ωB97M-V are such single points on r²SCAN+rVV10's structures, and not those methods' own minima or saddles. RPBE has no dispersion term, so can put a state that dispersion binds, as it does a large adsorbed molecule, far too high.", "search": "Paths were searched with the potential PET-MAD (PET-MAD-S 1.6, learned from r²SCAN without spin), with D3(BJ) added. From 8 choices of reacting atoms it relaxed 224 poses with the bonds half made, tried to climb from 38 of them to saddles, and drove the bonds from 20 other starts, and found 18 paths, repeats included. The choices were of these sorts: at an OH bonded to one Si, with that group's own hydrogen; at an OH bonded to one Si, whose proton is passed on by an OH bonded to one Si. A second learned potential made 177 further searches for saddles and relaxed 200 poses of the adsorbed gas. 2 of the lowest paths were then tried in DFT. The record gives one that runs downhill from the gas if there is one, and otherwise the lowest, preferring those without side reactions. Each saddle has a negative curvature in DFT, and was followed down on both sides. A lower path, or another reaction altogether, may exist. Any barrier between the gas and the path's start wasn't searched for in DFT.", "clusters": "A value “on a cluster” is the slab's in ωB97M-V, plus the named method's less ωB97M-V's on C6H22N3OPSi, which is cut from each structure around the reacting atoms, with H on its 3 cut bonds. A gas is its own cluster. Those runs are our DFT code's, all-electron and scalar-relativistic, with the functionals in x2c-TZVPPall with added diffuse functions, and with no counterpoise correction. CCSD(T) is on restricted Hartree–Fock orbitals, with a frozen core and frozen natural orbitals, in x2c-TZVPPall, and MP2 adds the step to x2c-QZVPPall with diffuse functions, without extrapolating. Whatever the cluster leaves out, such as most of a molecule's binding by dispersion, stays the hybrid's. As a test of the cut, the change from r²SCAN+rVV10 to ωB97M-V in the barrier differs by 0.05 eV between cluster and slab, or 4% of that value.", "zero_point_terms": "They are harmonic, from the vibrations of 15 atoms at and around the reacting bonds, with all the others held. Each is for r²SCAN+rVV10's own states, and needn't suit a method whose value is between others. None is given for a value whose free molecule isn't wholly among those atoms.", "warnings": "The optimiser's points go through the program's interface for dynamics, which can warn of a trajectory's energy whenever the search jumps to an unrelated structure. A real change of electronic state at a given structure shows against its single point, and is then listed as a doubt."}, "known_errors": ["This sort of step missed our check against measurements. Against 4 measured apparent activation energies, of silanes with silica's OH and of water with Al–CH₃, with zero-point terms added, r²SCAN+rVV10 was off by 0.27 eV on average (31% of their mean size), and too low in 2. On the same structures the error was 0.26 eV (30%) in HSE06-D3(BJ), 0.28 eV (33%) in rev-vdW-DF2, 0.48 eV (56%) in RPBE. Of 5 differences over 0.3 eV between those cases, r²SCAN+rVV10 had the right sign in 3, and was off by 0.45 eV (55%) on average. One reference was measured in supercritical CO₂, and one is our slope through two measured rates. No barrier of a metal precursor, or on a nitride, was checked. As a rough test of energies, one molecule's ligand exchanges in r²SCAN+rVV10 released this share of a whole cycle's measured heat, which includes the film's condensation: 72% for Al₂O₃.", "In 97 random steps of this kind, searched with one potential, a second search with twice the tries found a path more than 0.1 eV lower, or one with no barrier, in 16, where barriers averaged 0.9 eV. Three slower ones hadn't ended, and neither search can find a mechanism that wasn't among its routes.", "On our structures, mostly of non-metals, VASP's single points repeated 133 of r²SCAN+rVV10's barriers to 0.008 eV on average (1% of their mean size), and 159 reaction energies to 0.012 eV (1%). A finer k-mesh moved such values by under 0.01 eV on average (under 1%), and by 0.17 eV at most.", "Energies are electronic ones, extrapolated to no smearing, with no zero-point, thermal or entropy terms and no spin–orbit coupling. They hold for this slab and coverage, and the slab's size wasn't varied for this case."], "reacting_bonds": {"site_and_mechanism": "at an OH bonded to one Si, with that group's own hydrogen", "bonds_to_form": ["H109–N124", "P113–O105"], "bonds_to_break": ["O105–H109"], "bonds_free_to_break_or_stay": ["P113–N124"]}, "outcome": "Two saddles were found on the path.", "values": [{"quantity": "barrier", "definition": "The energy of saddle 2 less that of the path's start. It's the path's largest rise from a minimum to a later saddle.", "eV": {"r²SCAN+rVV10": 1.09, "CCSD(T) on a cluster": 1.3, "HSE06-D3(BJ)": 1.23, "rev-vdW-DF2": 0.99, "RPBE": 1.2, "ωB97M-V": 1.25}, "agreement": "The slab's 4 methods with dispersion span 0.26 eV, or 24% of r²SCAN+rVV10's value.", "zero_point_term_to_add_eV": {"r²SCAN+rVV10": 0.02}}, {"quantity": "saddle's energy from the gas", "definition": "The energy of saddle 2 less that of the reactants apart. It's negative where the saddle lies below the gas's level.", "eV": {"r²SCAN+rVV10": 0.09, "CCSD(T) on a cluster": 0.37, "HSE06-D3(BJ)": 0.22, "rev-vdW-DF2": 0.12, "RPBE": 1.28, "ωB97M-V": 0.33}, "agreement": "The slab's 4 methods with dispersion agree on the sign, and span 0.24 eV. RPBE, without dispersion, has the same sign as r²SCAN+rVV10."}, {"quantity": "reverse barrier", "definition": "The energy of saddle 2 less that of intermediate 3. It's the largest such rise on the way back from the path's end. In RPBE, another of the path's saddles or minima gives a larger value, which is the one given.", "eV": {"r²SCAN+rVV10": 1.31, "CCSD(T) on a cluster": 1.46, "HSE06-D3(BJ)": 1.49, "rev-vdW-DF2": 1.19, "RPBE": 1.73, "ωB97M-V": 1.43}, "agreement": "The slab's 4 methods with dispersion span 0.30 eV, or 23% of r²SCAN+rVV10's value.", "zero_point_term_to_add_eV": {"r²SCAN+rVV10": -0.02}}, {"quantity": "largest rise", "definition": "Each method's own largest rise from one state to a later one, between the reactants and the products, among the states that it calculated. In r²SCAN+rVV10 it's from the path's start to saddle 2.", "eV": {"r²SCAN+rVV10": 1.09, "CCSD(T) on a cluster": 1.3, "HSE06-D3(BJ)": 1.23, "rev-vdW-DF2": 0.99, "RPBE": 1.28, "ωB97M-V": 1.25}, "agreement": "The slab's 4 methods with dispersion span 0.26 eV, or 24% of r²SCAN+rVV10's value.", "zero_point_term_to_add_eV": {"r²SCAN+rVV10": 0.02}}, {"quantity": "adsorption energy", "definition": "The energy of the path's start less that of the reactants apart. It's negative where the gas binds, before it reacts. Only places near the reacting sites were searched.", "eV": {"r²SCAN+rVV10": -0.99, "CCSD(T) on a cluster": -0.93, "HSE06-D3(BJ)": -1.01, "rev-vdW-DF2": -0.86, "RPBE": 0.08, "ωB97M-V": -0.92}, "agreement": "The slab's 4 methods with dispersion agree on the sign, and span 0.15 eV, or 15% of r²SCAN+rVV10's value. RPBE, without dispersion, has the opposite sign to r²SCAN+rVV10."}, {"quantity": "reaction energy", "definition": "The energy of the products apart less that of the reactants apart. It's negative where the step releases energy. The surface after was relaxed from this path's end, and may not be in its lowest form.", "eV": {"r²SCAN+rVV10": -0.92, "CCSD(T) on a cluster": -0.85, "HSE06-D3(BJ)": -1.01, "rev-vdW-DF2": -0.82, "RPBE": -0.5, "ωB97M-V": -0.86}, "agreement": "The slab's 4 methods with dispersion agree on the sign, and span 0.19 eV, or 21% of r²SCAN+rVV10's value. RPBE, without dispersion, has the same sign as r²SCAN+rVV10."}, {"quantity": "reaction energy to the lowest product found", "definition": "The same equation's energy, to the lowest product of a separate search over sites and conformers, which a learned potential proposed and DFT relaxed. No path to that product was calculated. This case's series take this value. Its route or site, before it relaxed: at an OH bonded to one Si, with that group's own hydrogen. In it O98 is bonded to Si74 and P113; P113 is bonded to O98, N115 and N133. It's the lower of the two in r²SCAN+rVV10, but in RPBE the product of the plain reaction energy lies lower.", "eV": {"r²SCAN+rVV10": -1.02, "HSE06-D3(BJ)": -1.11, "rev-vdW-DF2": -0.92, "RPBE": -0.41, "ωB97M-V": -1.0}, "agreement": "The slab's 4 methods with dispersion agree on the sign, and span 0.19 eV, or 19% of r²SCAN+rVV10's value. RPBE, without dispersion, has the same sign as r²SCAN+rVV10."}, {"quantity": "reaction energy before anything leaves", "definition": "The energy of the path's end less that of the reactants apart.", "eV": {"r²SCAN+rVV10": -1.1, "CCSD(T) on a cluster": -1.04, "HSE06-D3(BJ)": -1.19, "rev-vdW-DF2": -0.98, "RPBE": -0.45, "ωB97M-V": -1.05}, "agreement": "The slab's 4 methods with dispersion agree on the sign, and span 0.21 eV, or 19% of r²SCAN+rVV10's value. RPBE, without dispersion, has the same sign as r²SCAN+rVV10."}, {"quantity": "desorption energy of what leaves", "definition": "The energy of the products apart less that of the path's end. It includes the surface's relaxation afterwards, and no barrier to it was searched for.", "eV": {"r²SCAN+rVV10": 0.17, "CCSD(T) on a cluster": 0.19, "HSE06-D3(BJ)": 0.18, "rev-vdW-DF2": 0.16, "RPBE": -0.05, "ωB97M-V": 0.18}, "agreement": "The slab's 4 methods with dispersion agree on the sign, and span 0.02 eV, or 12% of r²SCAN+rVV10's value. RPBE, without dispersion, has the opposite sign to r²SCAN+rVV10.", "zero_point_term_to_add_eV": {"r²SCAN+rVV10": -0.03}}], "notes": ["Where two minima follow each other on the path, the saddle between them wasn't located. They can differ in conformation or in bonding.", "No rate is given, since the barrier or the vibrations that were calculated don't support one."], "states": {"about": "All of these are r²SCAN+rVV10's, unless a key names another method. An atom's number is its place in the cell, and a bonded neighbour is any atom within about 1.3 times the sum of the covalent radii, which at a saddle can be a mere contact. Energies count from the surface before the step, with any arriving gas far away. An imaginary wavenumber is from DFT's curvature along a direction that the optimiser's model gave, so its size is a lower limit. Stiff vibrations are the harmonic ones above 1300 cm⁻¹, of the atoms around the reacting bonds alone. A slab's gap and edges are those of the whole thin slab at its k-points, surface states and underside included, so they aren't the material's own. Where a molecule has no bound empty level, its LUMO is a state of its box. The dipole is the whole cell's, and is positive where its positive end is on top.", "in_order": [{"state": "the surface before the step", "is": "a minimum", "lengths_Å": {"O105–H109": 0.96}, "stiff_vibrations_per_cm": [3799], "bonded_neighbours_Å": {"O105": "H109 0.96, Si81 1.63", "H109": "O105 0.96"}, "bader_charges_e": {"O105": -1.45, "H109": 0.62}, "gap_eV": {"r²SCAN+rVV10": 6.72, "HSE06-D3(BJ)": 7.77}, "band_edges_from_the_vacuum_eV": {"r²SCAN+rVV10": {"highest_filled": -8.31, "lowest_empty": -1.59}, "HSE06-D3(BJ)": {"highest_filled": -9.17, "lowest_empty": -1.4}}, "dipole_e_Å": -0.08}, {"state": "the arriving gas", "is": "a molecule of PC₆H₁₈N₃", "lengths_Å": {"P113–N124": 1.74}, "bonded_neighbours_Å": {"P113": "N133 1.70, N115 1.70, N124 1.74", "N124": "C125 1.46, C123 1.46, P113 1.74"}, "bader_charges_e": {"P113": 2.13, "N124": -1.42}, "homo_lumo_gap_eV": {"r²SCAN+rVV10": 4.51, "HSE06-D3(BJ)": 4.8}}, {"state": "the path's start", "is": "a minimum", "energy_eV": -0.99, "lengths_Å": {"H109–N124": 1.74, "P113–O105": 3.57, "O105–H109": 1.0, "P113–N124": 1.74}, "bonded_neighbours_Å": {"O105": "H109 1.00, Si81 1.61", "H109": "O105 1.00", "P113": "N115 1.67, N133 1.71, N124 1.74", "N124": "C125 1.47, C123 1.47, P113 1.74"}, "bader_charges_e": {"O105": -1.5, "H109": 0.63, "P113": 2.17, "N124": -1.45, "sum over the atoms from the gas": 0.17}, "gap_eV": {"r²SCAN+rVV10": 4.52, "HSE06-D3(BJ)": 5.13}, "dipole_e_Å": 0.82}, {"state": "intermediate 1", "is": "a minimum", "energy_eV": -0.78, "lengths_Å": {"H109–N124": 1.64, "P113–O105": 3.52, "O105–H109": 1.02, "P113–N124": 1.76}}, {"state": "saddle 1", "is": "a saddle", "energy_eV": 0.04, "lengths_Å": {"H109–N124": 1.02, "P113–O105": 2.08, "O105–H109": 2.06, "P113–N124": 2.02}, "angles_deg": {"O105–H109–N124": 101, "P113–N124–H109": 98, "H109–O105–P113": 70, "N124–P113–O105": 74}, "imaginary_wavenumber_per_cm": 39, "bonded_neighbours_Å": {"O105": "Si81 1.57, P113 2.08", "H109": "N124 1.02", "P113": "N133 1.71, N115 1.72, N124 2.02, O105 2.08", "N124": "H109 1.02, C123 1.47, C125 1.48, P113 2.02"}, "bader_charges_e": {"O105": -1.56, "H109": 0.46, "P113": 1.97, "N124": -1.12}, "gap_eV": {"r²SCAN+rVV10": 3.95, "HSE06-D3(BJ)": 4.65}, "dipole_e_Å": 0.87}, {"state": "intermediate 2", "is": "a minimum", "energy_eV": 0.03, "lengths_Å": {"H109–N124": 1.02, "P113–O105": 1.93, "O105–H109": 2.18, "P113–N124": 2.06}}, {"state": "saddle 2", "is": "a saddle", "energy_eV": 0.09, "lengths_Å": {"H109–N124": 1.02, "P113–O105": 1.78, "O105–H109": 2.36, "P113–N124": 2.46}, "angles_deg": {"O105–H109–N124": 88, "P113–N124–H109": 93, "H109–O105–P113": 81, "N124–P113–O105": 71}, "imaginary_wavenumber_per_cm": 85, "bonded_neighbours_Å": {"O105": "Si81 1.59, P113 1.78", "H109": "N124 1.02", "P113": "N133 1.70, N115 1.73, O105 1.78", "N124": "H109 1.02, C123 1.46, C125 1.46"}, "bader_charges_e": {"O105": -1.6, "H109": 0.4, "P113": 2.01, "N124": -1.03}, "gap_eV": {"r²SCAN+rVV10": 3.36, "HSE06-D3(BJ)": 4.24}, "dipole_e_Å": 0.6}, {"state": "intermediate 3", "is": "a minimum", "energy_eV": -1.22, "lengths_Å": {"H109–N124": 1.01, "P113–O105": 1.65, "O105–H109": 5.14, "P113–N124": 5.24}, "bonded_neighbours_Å": {"O105": "Si81 1.64, P113 1.65", "H109": "N124 1.01", "P113": "O105 1.65, N115 1.66, N133 1.71", "N124": "H109 1.01, C123 1.46, C125 1.46"}, "bader_charges_e": {"O105": -1.62, "H109": 0.39, "P113": 2.25, "N124": -1.07}, "gap_eV": {"r²SCAN+rVV10": 4.27, "HSE06-D3(BJ)": 4.91}, "dipole_e_Å": 0.74}, {"state": "the path's end", "is": "a minimum", "energy_eV": -1.1, "lengths_Å": {"H109–N124": 1.01, "P113–O105": 1.61, "O105–H109": 5.8, "P113–N124": 4.91}, "bonded_neighbours_Å": {"O105": "P113 1.61, Si81 1.63", "H109": "N124 1.01", "P113": "O105 1.61, N133 1.67, N115 1.72", "N124": "H109 1.01, C123 1.45, C125 1.45"}, "bader_charges_e": {"O105": -1.64, "H109": 0.34, "P113": 2.27, "N124": -1.03}, "gap_eV": {"r²SCAN+rVV10": 4.61, "HSE06-D3(BJ)": 5.24}, "dipole_e_Å": 0.91}, {"state": "the surface after the step", "is": "a minimum", "lengths_Å": {"P113–O105": 1.62}, "bonded_neighbours_Å": {"O105": "P113 1.62, Si81 1.63", "P113": "O105 1.62, N133 1.67, N115 1.72"}, "bader_charges_e": {"O105": -1.64, "P113": 2.27}, "gap_eV": {"r²SCAN+rVV10": 4.75, "HSE06-D3(BJ)": 5.53}, "band_edges_from_the_vacuum_eV": {"r²SCAN+rVV10": {"highest_filled": -5.58, "lowest_empty": -0.83}, "HSE06-D3(BJ)": {"highest_filled": -6.23, "lowest_empty": -0.7}}, "dipole_e_Å": 0.62}, {"state": "the leaving gas", "is": "a molecule of C₂H₇N", "lengths_Å": {"H109–N124": 1.01}, "bonded_neighbours_Å": {"H109": "N124 1.01", "N124": "H109 1.01, C123 1.45, C125 1.45"}, "bader_charges_e": {"H109": 0.34, "N124": -1.03}, "homo_lumo_gap_eV": {"r²SCAN+rVV10": 5.15, "HSE06-D3(BJ)": 5.61}}]}, "structures": {"about": "Positions in Å of the reacting groups and the atoms that hold them, with the vacuum along +z. The slab is periodic in its plane, so two bonded atoms may be printed a cell apart. The minima and saddles are r²SCAN+rVV10's.", "the path's start": "Si81 5.10 12.21 12.75; O105 4.95 11.33 14.10; H109 4.70 11.73 14.98; P113 2.88 13.32 16.23; C114 0.47 13.16 17.43; N115 1.87 13.49 17.55; C116 2.30 13.86 18.88; H117 -0.16 14.02 17.68; H118 0.20 12.33 18.10; H119 0.24 12.85 16.41; H120 2.20 13.02 19.58; H121 1.70 14.69 19.26; H122 3.34 14.18 18.86; C123 3.37 10.75 16.64; N124 4.03 12.06 16.55; C125 5.05 12.20 17.60; H126 4.12 9.96 16.53; H127 2.87 10.62 17.61; H128 2.64 10.63 15.85; H129 4.64 11.96 18.59; H130 5.87 11.51 17.39; H131 5.43 13.22 17.62; C132 5.02 14.72 15.42; N133 3.93 14.66 16.40; C134 3.26 15.96 16.47; H135 5.60 13.80 15.42; H136 4.66 14.91 14.40; H137 5.69 15.54 15.69; H138 2.91 16.31 15.50; H139 2.41 15.92 17.15; H140 3.97 16.69 16.86", "saddle 1": "Si81 5.07 12.21 12.81; O105 4.96 11.39 14.14; H109 6.08 9.83 14.90; P113 4.06 10.65 15.87; C114 2.71 8.75 17.24; N115 3.60 9.88 17.33; C116 4.04 10.16 18.68; H117 1.79 8.92 17.82; H118 3.18 7.83 17.62; H119 2.43 8.58 16.20; H120 4.49 9.28 19.15; H121 3.20 10.47 19.32; H122 4.77 10.97 18.68; C123 6.11 8.69 16.60; N124 5.96 9.99 15.90; C125 7.01 10.94 16.31; H126 7.07 8.26 16.31; H127 6.09 8.85 17.67; H128 5.31 8.02 16.29; H129 6.76 11.38 17.27; H130 7.97 10.42 16.38; H131 7.09 11.72 15.55; C132 4.78 13.39 15.95; N133 4.16 12.22 16.56; C134 2.98 12.66 17.31; H135 5.73 13.16 15.49; H136 4.14 13.85 15.19; H137 4.94 14.12 16.75; H138 2.39 13.36 16.71; H139 2.35 11.82 17.59; H140 3.29 13.18 18.22", "saddle 2": "Si81 5.10 12.25 12.81; O105 5.07 11.57 14.25; H109 6.31 9.66 14.89; P113 3.97 10.91 15.48; C114 2.70 8.84 16.71; N115 3.50 10.03 16.90; C116 3.91 10.26 18.26; H117 1.76 8.91 17.28; H118 3.23 7.94 17.04; H119 2.44 8.73 15.66; H120 4.31 9.35 18.72; H121 3.07 10.60 18.88; H122 4.68 11.04 18.29; C123 6.34 8.81 16.72; N124 6.22 9.98 15.85; C125 7.27 10.96 16.11; H126 7.27 8.27 16.53; H127 6.33 9.13 17.76; H128 5.50 8.13 16.54; H129 7.10 11.42 17.09; H130 8.26 10.49 16.11; H131 7.24 11.73 15.34; C132 4.70 13.60 15.90; N133 3.93 12.42 16.26; C134 2.77 12.78 17.06; H135 5.70 13.34 15.56; H136 4.21 14.19 15.12; H137 4.80 14.23 16.79; H138 2.27 13.64 16.60; H139 2.06 11.96 17.12; H140 3.06 13.07 18.08", "the path's end": "Si81 5.10 12.33 12.74; O105 5.06 11.63 14.21; H109 6.92 10.89 19.66; P113 3.94 11.24 15.30; C114 3.79 8.98 16.68; N115 4.66 9.76 15.79; C116 6.05 9.79 16.29; H117 3.81 9.35 17.71; H118 4.13 7.94 16.68; H119 2.77 9.01 16.31; H120 6.42 8.76 16.36; H121 6.11 10.26 17.27; H122 6.68 10.32 15.58; C123 5.25 9.97 20.37; N124 5.94 11.11 19.78; C125 5.82 12.31 20.60; H126 5.57 9.75 21.40; H127 4.18 10.17 20.39; H128 5.42 9.08 19.76; H129 4.77 12.62 20.64; H130 6.16 12.17 21.64; H131 6.39 13.12 20.16; C132 5.47 13.08 16.72; N133 4.19 12.46 16.42; C134 3.16 12.70 17.41; H135 6.18 12.89 15.92; H136 5.34 14.16 16.80; H137 5.88 12.70 17.66; H138 2.98 13.78 17.51; H139 2.23 12.23 17.09; H140 3.44 12.30 18.39"}, "run_times": ["search for the step's paths with the learned potential PET-MAD and D3(BJ) (140 atoms): 8,308 s on 16 vCPUs (AMD EPYC).", "first guesses at the step's saddles with the learned potential PET-MAD and D3(BJ) (140 atoms): 760 s on 16 vCPUs (AMD EPYC).", "searches for saddles and their ends with a learned potential, and not DFT, 3 runs (140 atoms): 49 to 388 s each on one shared H100.", "turning groups about their bonds, with no energies: 5 s on 4 vCPUs (AMD EPYC).", "relaxations with a learned potential, and not DFT, 2 runs (130 to 140 atoms): 44 to 71 s each on one shared H100.", "checks of the proposed structures with the learned potential PET-MAD and D3(BJ), 2 runs (140 atoms): 84 to 366 s each on 8 vCPUs (AMD EPYC, Intel Xeon).", "r²SCAN+rVV10 relaxation in our DFT code, with the learned potential PET-MAD choosing the steps, 10 runs (112 to 140 atoms): 40 to 495 s each on 16 vCPUs (AMD EPYC, Intel Xeon).", "r²SCAN+rVV10 single point in our DFT code, with a search for lower electronic states, 17 runs (112 to 140 atoms): 43 to 150 s each on 16 vCPUs (AMD EPYC, AMD EPYC 9755, Intel Xeon, Intel Xeon 6975P-C).", "r²SCAN+rVV10 relaxation of a molecule in our DFT code, with the learned potential PET-MAD choosing the steps, 3 runs (10 to 28 atoms): 21 to 90 s each on 8 vCPUs (AMD EPYC).", "r²SCAN+rVV10 single point of a molecule in our DFT code, with a search for lower electronic states, 3 runs (10 to 28 atoms): 19 to 64 s each on 8 vCPUs (AMD EPYC).", "r²SCAN+rVV10 search for saddles and their ends in our DFT code, with the learned potential PET-MAD choosing the steps (140 atoms): 11,662 s on 16 vCPUs (Intel Xeon).", "search for the lowest product with the learned potential PET-MAD and D3(BJ) (140 atoms): 930 s on 16 vCPUs (AMD EPYC).", "rev-vdW-DF2 single point in our DFT code, with a search for lower electronic states, 2 runs (112 to 130 atoms): 34 to 61 s each on 16 vCPUs (AMD EPYC, Intel Xeon 6975P-C).", "RPBE single point in our DFT code, with a search for lower electronic states, 2 runs (112 to 130 atoms): 29 to 65 s each on 16 vCPUs (AMD EPYC).", "HSE06-D3(BJ) single point in our DFT code, with a search for lower electronic states (130 atoms): 27 s on one H100.", "ωB97M-V single point in our DFT code, with a search for lower electronic states (130 atoms): 43 s on one H100.", "rev-vdW-DF2 single point of a molecule in our DFT code, with a search for lower electronic states, 2 runs (10 to 28 atoms): 15 to 37 s each on 8 vCPUs (AMD EPYC).", "RPBE single point of a molecule in our DFT code, with a search for lower electronic states, 2 runs (10 to 28 atoms): 8 to 22 s each on 8 vCPUs (AMD EPYC).", "HSE06-D3(BJ) single point of a molecule in our DFT code, with a search for lower electronic states (28 atoms): 14 s on one H100.", "ωB97M-V single point of a molecule in our DFT code, with a search for lower electronic states (28 atoms): 29 s on one H100.", "HSE06-D3(BJ) single point of a molecule in our DFT code, with a search for lower electronic states (10 atoms): 19 s on 8 vCPUs (AMD EPYC).", "ωB97M-V single point of a molecule in our DFT code, with a search for lower electronic states (10 atoms): 45 s on 8 vCPUs (AMD EPYC).", "HSE06-D3(BJ) single point in our DFT code, with a search for lower electronic states (112 atoms): 18 s on one H200.", "ωB97M-V single point in our DFT code, with a search for lower electronic states (112 atoms): 29 s on one H200.", "rev-vdW-DF2 single points on 6 structures in our DFT code, with a search for lower electronic states (140 atoms): 327 s on 16 vCPUs (AMD EPYC).", "RPBE single points on 6 structures in our DFT code, with a search for lower electronic states (140 atoms): 278 s on 16 vCPUs (Intel Xeon).", "HSE06-D3(BJ) single points on 6 structures in our DFT code, with a search for lower electronic states (140 atoms): 91 s on one H100.", "ωB97M-V single points on 6 structures in our DFT code, with a search for lower electronic states (140 atoms): 176 s on one H100.", "r²SCAN+rVV10 force constants by finite differences in our DFT code, 7 runs (112 to 140 atoms): 117 to 1,684 s each on 16 vCPUs (AMD EPYC, Intel Xeon).", "r²SCAN+rVV10 force constants by finite differences in our DFT code, 2 runs (10 to 28 atoms): 179 to 672 s each on 8 vCPUs (AMD EPYC).", "single points of a molecule or a capped cluster in HSE06-D3(BJ), ωB97M-V, r²SCAN+rVV10, in a triple-zeta basis, in our DFT code, 9 runs (6 to 34 atoms): 3 to 43 s each on 8 vCPUs (AMD EPYC).", "CCSD(T) of a molecule or a capped cluster in a triple-zeta basis, with MP2 in a quadruple-zeta one, in our DFT code, 2 runs (6 to 10 atoms): 7 to 10 s each on 8 vCPUs (AMD EPYC).", "CCSD(T) of a molecule or a capped cluster in a triple-zeta basis, with MP2 in a quadruple-zeta one, in our DFT code, 6 runs (28 to 34 atoms): 199 to 1,246 s each on 32 vCPUs (AMD EPYC, AMD EPYC 9755, Intel Xeon).", "CCSD(T) of a molecule or a capped cluster in a triple-zeta basis, with MP2 in a quadruple-zeta one, in our DFT code (24 atoms): 161 s on 16 vCPUs (AMD EPYC)."]}